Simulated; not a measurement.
{"formula": "CrVS4", "space_group": "C2", "property": "refractive index and optical absorption", "method": {"name": "r²SCAN+rVV10 by independent particles, moved to HSE06's gap, without excitons, local fields, phonons or spin–orbit coupling", "program": "dft", "known_error": "We have no test on magnets, and in our tests on 54 other crystals with direct gaps over 1.2 eV, it missed the refractive index measured below the gap by 3% on average."}, "notes": ["In a magnet one shift for all transitions is crude, and those within an ion's own shell, which colour many such crystals, are missing. Local fields would lower the index and the absorption most for light polarised perpendicular to its layers. In our tests on four layered semiconductors, that index less the one within the layers was 0.2 to 0.6 too high, so a large birefringence may be half the real one, and a small one many times too small or of the wrong sign.", "HSE06 can open a false gap in a magnetic chalcogenide, pnictide or intermetallic compound of V, Cr, Fe, Co or Ni that is really a metal, or make a real gap far too wide: in one of our tests three times the measured one.", "The onsets share the error of HSE06's gap. In our tests on 44 magnetic insulators of 3d metals, HSE06 missed the measured gap, mostly an edge of absorption, by 0.7 eV on average, and was usually too wide.", "Coordinates of k are in the reciprocal axes of the conventional cell.", "The remaining notes are on the crystal's structure and ground state.", "r²SCAN+rVV10 can choose the wrong magnetic order, or give one to a crystal that really has none."], "caution": "The crystal's structure or ground state is in some doubt; see the notes after the results.", "structure": {"cell": {"a": 11.877, "b": 3.343, "c": 5.675, "beta": 99.74}, "sites": [["Cr", "2a", 0, 0, 0], ["V", "2b", 0, 0.3909, 0.5], ["S", "4c", 0.1152, 0.4951, 0.8668], ["S", "4c", 0.1217, 0.9711, 0.3765]], "relaxed_in": "r²SCAN+rVV10", "starting_structure": "a calculated one from the Alexandria database"}, "values": {"refractive_index_at_long_wavelengths": 3.87, "electronic_permittivity": 14.9, "refractive_index_at_589_nm": 3.53, "refractive_index_at_589_nm_by_polarisation": {"at 37° from a": 3.09, "at 27° from c": 3.57, "along b": 3.9}, "birefringence_at_long_wavelengths": 1.23, "birefringence_at_589_nm": 0.813, "abbe_number": null, "onset_of_direct_absorption_at_1_per_μm_eV": 0.97, "onset_above_band_gap_eV": 0.3, "onset_of_direct_absorption_at_10_per_μm_eV": 1.11, "direct_absorption_at_589_nm_per_μm": 30, "efficiency_of_an_ideal_solar_cell_0.5_μm_thick_by_direct_absorption_percent": 17.8}, "ground_state": {"method": "r²SCAN+rVV10", "program": "dft", "energy_above_hull_meV_per_atom": 70, "magnetic_order": "ferromagnetic", "kind_of_order_is_decided_in_this_method": false}, "notes_on_the_results": {"notes": ["Every transition is moved up by 0.42 eV, which makes the least direct gap 0.96 eV, as in HSE06. The band gap in HSE06 is 0.67 eV, and without phonons nothing is absorbed between the two.", "The transition across r²SCAN+rVV10's least direct gap, at a point near k = (0.19, 0.06, 0.19), is weak: its Kane energy 2|p|²/m is 0.14 eV, as a mean over polarisations. The first transition at that point whose mean Kane energy is 1 eV or more lies 2.17 eV higher.", "Some polarisation reaches 1 per μm at 0.96 eV, and at 1.09 eV all of them do, a spread of 0.13 eV. The first polarisation lies at 32° from a and the last along b, 90° apart.", "Up to 8 eV, the mean ε₂, smoothed by 0.1 eV, has peaks of 12 at 1.8 eV, 12 at 2.4 eV and 11 at 3.5 eV.", "Light of 589 nm lies above the direct gap, so the index there is the real part of a complex one, which we haven't tested and which can change fast with the wavelength. The mean index doesn't rise from 656 nm to 486, where it is 3.63 and 3.31, so it has no Abbe number.", "Sunlight (AM1.5G) offers 61.1 mA/cm² above the band gap of 0.67 eV, of which a film 500 nm thick on a mirror, with no reflection at its front, absorbs 49.7 by direct transitions. With only the radiative loss of a perfect absorber with that gap, a film's efficiency would be 17.8%.", "The remaining notes are on the crystal's structure and ground state.", "The crystal's relaxation began in space group C2/m with 6 atoms in the primitive cell, and didn't keep that symmetry.", "The magnetic order is undecided, since an order that lay near or below parallel spins in rougher runs has no final run on this structure.", "Calculated moments can open a gap as narrow as this crystal's in one that is really a metal, as r²SCAN's do in TaSe₂, though a real gap may also be wider."]}, "run_times": {"this_property": ["HSE06 single point with band energies, 4 runs (6 atoms, 72 k-points, spin-polarised): from 31 s (bands at 10 k-points) to 37 s (bands at 15 k-points) on 16 vCPUs (AMD EPYC), summing to 2.2 min.", "PBEsol+U single point, 8 runs (6 atoms, 30 k-points, spin-polarised): 6 to 7 s each on 4 vCPUs (AMD EPYC), summing to 54 s.", "PBEsol+U search for the lowest filling of the orbitals (6 atoms, 30 k-points, spin-polarised, light settings): 21 s on 4 vCPUs (AMD EPYC).", "r²SCAN+rVV10 single point with independent-particle optics (6 atoms, 330 k-points, 165-point k-mesh for the optics, 60 bands, k·p interpolation between the k-points, spin-polarised): 33 s on 16 vCPUs (AMD EPYC).", "r²SCAN+rVV10 single point with independent-particle optics (6 atoms, 330 k-points, 1 k-point for the optics, 19 empty bands, spin-polarised): 45 s on 16 vCPUs (AMD EPYC).", "Together these used 61 vCPU-minutes."]}}